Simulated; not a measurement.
{"property": "energy of a planar fault in a random alloy", "host": "Ag", "host_structure": "fcc", "alloy": "Ag(1−x)Pd(x) at x = 0.25", "fault": "intrinsic stacking fault on (1 1 1)", "series": ["The intrinsic stacking fault on (1 1 1) in fcc Ag(1−x)Pd(x)"], "definition": "The energy is the excess over the same cell before it slips, for each unit of area. It's the mean over six planes, each slipped in turn, with no atoms changing places, and so with no segregation. The alloy is taken as random, in the host's structure, and needn't be stable so.", "method": "r²SCAN, with plane waves and PAW, in a leaning periodic cell of 72 atoms with no vacuum, and one fault in its 14 Å. The cell is a special quasirandom one of our own making, with as many guests in each plane, annealed so that their pairs, and the changes in those on slipping, are near a random alloy's. Its volume and atoms were relaxed. After each slip the atoms and the cell's height relaxed again. The plane waves faded out smoothly about a cutoff of 420 eV, with Gaussian smearing of 0.2 eV, and energies are taken to zero width. It was relaxed on 3×3×2 k-points, and its energy is on 6×6×4. The DFT code's search for lower electronic states ran on each final structure, on the coarser mesh, and included magnetic ones. PBEsol and RPBE repeated every slip as single points on r²SCAN's structures, at 360 and 360 eV. The structures were scaled by 0.988 for PBEsol and 1.026 for RPBE, which brings the pure host to that functional's own volume. There is no spin–orbit coupling, and no vibration or temperature. r²SCAN took 3 such cells, from different seeds, and the energy is their mean. The other methods took the first alone, and add r²SCAN's change from that to the mean. The details below are the first's.", "known_errors": "The changes from the pure host missed their check against six measured alloys, of Cu, Ag, Ni and Ge. All fell, as measured, but five fell too far, and the median error was 91% (19 mJ/m²). In Cu that can take the energy below zero, where the measured ones stay positive. The one semiconductor was GeSi, whose measured change is within its own error. Real alloys needn't be random. Denser k-meshes moved three metallic alloys' energies by about 2 mJ/m² or less, which is up to a third of a small one. Six pure metals in this short cell were within 3 mJ/m² of their own records, which is 16% for Ag. Dilute cells from different seeds can be alike, and then understate the error. ", "fault_energy_mJ_per_m2": {"r2SCAN": 30.4, "PBEsol": 43.4, "RPBE": 22.5}, "by_cell_r2SCAN_mJ_per_m2": [30.9, 28.5, 31.7], "by_slip_mJ_per_m2": {"r2SCAN": [26.3, 42.1, 32.5, 29.2, 21.8, 33.4], "PBEsol": [39.5, 52.9, 45.2, 41.2, 40.9, 43.8], "RPBE": [18.9, 32.0, 24.2, 21.9, 16.9, 24.2]}, "standard_deviation_of_single_slips_r2SCAN_mJ_per_m2": 6.9, "at_the_fault_r2SCAN": {"on_the_coarser_mesh_mJ_per_m2": 44.6, "bonds_across_a_plane": {"Ag–Ag": {"count": 20.3, "mean_ang": 2.879}, "Ag–Pd": {"count": 13.3, "mean_ang": 2.864}, "Pd–Pd": {"count": 2.3, "mean_ang": 2.853}}}, "before_the_slip_r2SCAN": {"a_ang": 4.05, "a_over_the_host's": 0.9866, "bonds_in_the_cell": {"Ag–Ag": {"count": 242.0, "mean_ang": 2.876}, "Ag–Pd": {"count": 164.0, "mean_ang": 2.849}, "Pd–Pd": {"count": 26.0, "mean_ang": 2.848}}, "mean_bader_charges_e": {"Pd": -0.18, "Ag": 0.06}, "cell_ang": [[8.591, -4.96, 0.0], [0.0, 9.92, 0.0], [0.0, 0.0, 14.029]], "atoms_ang": ["Pd 1.443 0.839 1.159", "Ag 2.892 3.261 1.155", "Pd 4.304 0.813 1.161", "Pd 5.719 3.299 1.171", "Ag 7.137 0.820 1.138", "Ag -0.039 8.297 1.185", "Ag 1.433 5.798 1.165", "Ag 2.847 -1.623 1.178", "Ag 4.292 5.782 1.210", "Ag 5.720 -1.650 1.177", "Ag 7.141 -4.143 1.202", "Ag 0.038 3.296 1.133", "Ag 2.879 1.641 3.495", "Ag 4.336 4.150 3.526", "Ag 5.721 1.668 3.476", "Pd 7.142 4.157 3.519", "Ag -0.003 6.627 3.500", "Ag 1.408 -0.823 3.500", "Pd 2.869 6.614 3.512", "Ag 4.289 -0.865 3.514", "Pd 5.713 -3.310 3.535", "Ag 7.160 -0.850 3.497", "Ag -0.006 1.644 3.498", "Ag 1.460 4.148 3.510", "Ag -0.016 0.008 5.869", "Ag 1.467 2.472 5.884", "Ag 2.864 0.001 5.860", "Pd 4.297 2.496 5.843", "Ag 5.698 0.013 5.840", "Ag 7.131 2.514 5.824", "Ag -0.007 4.953 5.845", "Ag 1.462 7.424 5.829", "Ag 2.912 4.949 5.854", "Pd 4.294 -2.493 5.828", "Pd 5.741 4.978 5.833", "Ag 7.122 -2.501 5.841", "Pd 1.437 0.823 8.208", "Pd 2.854 3.297 8.212", "Ag 4.256 0.874 8.183", "Ag 5.705 3.341 8.156", "Ag 7.153 0.842 8.183", "Ag 0.022 8.295 8.199", "Ag 1.440 5.753 8.186", "Ag 2.867 -1.646 8.181", "Ag 4.316 5.773 8.160", "Ag 5.723 -1.660 8.172", "Pd 7.168 -4.135 8.173", "Ag 0.006 3.264 8.192", "Pd 2.848 1.660 10.512", "Pd 4.283 4.123 10.507", "Ag 5.691 1.670 10.527", "Ag 7.158 4.132 10.510", "Ag 0.013 6.618 10.535", "Pd 1.453 -0.825 10.520", "Ag 2.880 6.611 10.515", "Ag 4.282 -0.793 10.536", "Ag 5.738 -3.332 10.502", "Ag 7.155 -0.812 10.548", "Ag 0.033 1.617 10.508", "Ag 1.450 4.101 10.541", "Ag 0.017 0.019 12.866", "Pd 1.427 2.481 12.849", "Ag 2.862 0.034 12.860", "Ag 4.284 2.459 12.850", "Pd 5.732 -0.012 12.868", "Ag 7.148 2.455 12.870", "Pd 0.003 4.960 12.860", "Ag 1.425 7.447 12.849", "Ag 2.846 4.941 12.855", "Ag 4.309 -2.468 12.863", "Ag 5.710 4.938 12.866", "Ag 7.181 -2.457 12.856"]}, "run_times": ["r²SCAN relaxation of the perfect crystal, in the DFT code (1 atoms): 11 s on 8 vCPUs (AMD EPYC).", "r²SCAN relaxation and single point of the perfect alloy, in the DFT code, 3 runs (72 atoms): 905 to 1,433 s each on 16 vCPUs (Intel Xeon).", "r²SCAN relaxation and single point of the alloy, slipped on one plane, in the DFT code, 18 runs (72 atoms): 583 to 1,446 s each on 16 vCPUs (AMD EPYC, Intel Xeon).", "PBEsol search for the perfect crystal's volume, in the DFT code (1 atoms): 5 s on 8 vCPUs (AMD EPYC).", "PBEsol single points on r²SCAN's structures, in the DFT code, 7 runs (72 atoms): 247 to 505 s each on 16 vCPUs (AMD EPYC 9755, Intel Xeon).", "RPBE search for the perfect crystal's volume, in the DFT code (1 atoms): 6 s on 8 vCPUs (AMD EPYC).", "RPBE single points on r²SCAN's structures, in the DFT code, 7 runs (72 atoms): 359 to 1,334 s each on 16 vCPUs (AMD EPYC 9755, Intel Xeon, Intel Xeon 6975P-C)."]}